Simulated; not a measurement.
{"series": "Hf(MeCp)2* → Hf(cyclo[C(CH2)CHCHCHCH])(MeCp)* + H* (MeCp is methylcyclopentadienyl, C6H7), on the clean faces of conductors", "what_changes": "the face", "about": "These values are gathered from the members' own records, and the series may have further members that aren't given here. A pair of members is compared in the methods that have both. The methods disagree on it if two put it in opposite orders, each by more than any stated margin, and it's otherwise too close to tell if one is within that margin. Signs are counted likewise. A percentage is null where the mean size is within the margin. Agreement between methods doesn't show that they're right.", "quantities": [{"quantity": "the reaction's energy, in eV", "methods_and_checks": ["Plane-wave PAW DFT. rev-vdW-DF2 made the structures and vibrations, from starts that learned potentials proposed, and r²SCAN+rVV10, optB88-vdW and RPBE are single points on those structures. optB88-vdW is close kin to rev-vdW-DF2, so their agreement shows little, and RPBE has no dispersion, so it binds large fragments too weakly. A star marks what is adsorbed. Each fragment is alone in its cell on a clean face, where a film that grows is crowded and rough. Energies are electronic, with no zero-point energy unless they say so. Against 9 binding energies of H, O and small molecules on Ru, Rh and Ir, derived from measurements, the mean absolute error was 0.33 eV (29% of the mean size) in rev-vdW-DF2, 0.49 (43%) in r²SCAN+rVV10, 0.33 (29%) in optB88-vdW and 0.29 (25%) in RPBE. In rev-vdW-DF2, all of them were too strong. RPBE's error is mostly that of NH₃ and two alkanes, which it binds too weakly or not at all. In rev-vdW-DF2, 7 differences between them of over 0.2 eV (0.61 on average) were 25% off, and 100% had the right sign. So rev-vdW-DF2 missed our pass mark (0.2 eV and 25%, with differences under 50% off and 85% right in sign). Trends between faces are barely tested. No measured case had a halogen, a precursor or a large ligand, or was on Mo or a compound. In all 26 whole reactions that were checked against tabulated enthalpies (of metal halides, carbonyls and RuO₄), all four methods put the way from the gaseous precursor to the film too far uphill, by a mean 1.6 to 1.9 eV a molecule (47% to 57% of the mean size). Their spread doesn't show this error, and how it's shared among the steps is unknown."], "members": [{"member": "HfN(100)", "note": "Hf(cyclo[C(CH2)CHCHCHCH])(MeCp)* has a ring that lies on the slab, and holds its Hf by only one carbon, so it's well on the way to splitting.", "rev-vdW-DF2": -0.86, "r²SCAN+rVV10": -1.26, "optB88-vdW": -1.04, "RPBE": -0.65}, {"member": "HfSi(210)", "note": "Hf(cyclo[C(CH2)CHCHCHCH])(MeCp)* has a ring that lies on the slab, and holds its Hf by only one carbon, so it's well on the way to splitting.", "rev-vdW-DF2": -0.23, "r²SCAN+rVV10": -0.17, "optB88-vdW": -0.22, "RPBE": -0.09}], "agreement": {"margin": 0.05, "all methods but RPBE": {"on_each_member's_sign": {"agree": 2, "disagree": 0}, "on_each_pair's_order": {"agree": 1, "disagree": 0}}, "all methods": {"on_each_member's_sign": {"agree": 2, "disagree": 0}, "on_each_pair's_order": {"agree": 1, "disagree": 0}}, "r²SCAN+rVV10 against rev-vdW-DF2": {"on_each_member's_sign": {"agree": 2, "disagree": 0}, "on_each_pair's_order": {"agree": 1, "disagree": 0}, "mean_difference": -0.17, "mean_absolute_difference_as_percent_of_the_mean_size": 42.2, "mean_absolute_difference_in_changes_between_members_as_percent_of_their_mean_size": 73.0}, "optB88-vdW against rev-vdW-DF2": {"on_each_member's_sign": {"agree": 2, "disagree": 0}, "on_each_pair's_order": {"agree": 1, "disagree": 0}, "mean_difference": -0.085, "mean_absolute_difference_as_percent_of_the_mean_size": 17.4, "mean_absolute_difference_in_changes_between_members_as_percent_of_their_mean_size": 30.2}, "RPBE against rev-vdW-DF2": {"on_each_member's_sign": {"agree": 2, "disagree": 0}, "on_each_pair's_order": {"agree": 1, "disagree": 0}, "mean_difference": 0.175, "mean_absolute_difference_as_percent_of_the_mean_size": 32.1, "mean_absolute_difference_in_changes_between_members_as_percent_of_their_mean_size": 11.1}}}, {"quantity": "the barrier, as the rise from the reactants to the highest of them, the top and the products, in eV", "methods_and_checks": ["Plane-wave PAW DFT. rev-vdW-DF2 made the structures and vibrations, from starts that learned potentials proposed, and r²SCAN+rVV10, optB88-vdW and RPBE are single points on those structures. optB88-vdW is close kin to rev-vdW-DF2, so their agreement shows little, and RPBE has no dispersion, so it binds large fragments too weakly. A star marks what is adsorbed. Each fragment is alone in its cell on a clean face, where a film that grows is crowded and rough. Energies are electronic, with no zero-point energy unless they say so. Against 15 barriers of small molecules on Ru, Rh, Ir and NiAl, derived from measurements (three are those of functionals that match molecular beams, one of them RPBE), the mean absolute error was 0.41 eV (46% of the mean size) in rev-vdW-DF2, 0.50 (55%) in r²SCAN+rVV10, 0.35 (39%) in optB88-vdW and 0.16 (18%) in RPBE. On average rev-vdW-DF2 put the 7 from the gas 0.56 eV (77%) too low, the 5 splittings on the surface 0.29 eV (31%) too low and the 3 recombinations 0.28 eV (22%) too high. In rev-vdW-DF2, 29 differences between them of over 0.2 eV (0.87 on average) were 58% off, and 86% had the right sign. So rev-vdW-DF2 missed our pass mark (0.2 eV and 25%, with differences under 50% off and 85% right in sign). RPBE met it. Trends between faces are barely tested. No measured case had a halogen, a precursor or a large ligand, or was on Mo or a silicide. In all 26 whole reactions that were checked against tabulated enthalpies (of metal halides, carbonyls and RuO₄), all four methods put the way from the gaseous precursor to the film too far uphill, by a mean 1.6 to 1.9 eV a molecule (47% to 57% of the mean size). Their spread doesn't show this error, and how it's shared among the steps is unknown."], "members": [{"member": "HfN(100)", "note": "Hf(cyclo[C(CH2)CHCHCHCH])(MeCp)* has a ring that lies on the slab, and holds its Hf by only one carbon, so it's well on the way to splitting. ", "rev-vdW-DF2": 0.59, "r²SCAN+rVV10": 0.57, "optB88-vdW": 0.55, "RPBE": 0.84}, {"member": "HfSi(210)", "note": "Hf(cyclo[C(CH2)CHCHCHCH])(MeCp)* has a ring that lies on the slab, and holds its Hf by only one carbon, so it's well on the way to splitting. ", "rev-vdW-DF2": 0.98, "r²SCAN+rVV10": 1.02, "optB88-vdW": 0.91, "RPBE": 0.65}], "agreement": {"margin": 0.05, "all methods but RPBE": {"on_each_member's_sign": {"agree": 2, "disagree": 0}, "on_each_pair's_order": {"agree": 1, "disagree": 0}}, "all methods": {"on_each_member's_sign": {"agree": 2, "disagree": 0}, "on_each_pair's_order": {"agree": 0, "disagree": 1}}, "r²SCAN+rVV10 against rev-vdW-DF2": {"on_each_member's_sign": {"agree": 2, "disagree": 0}, "on_each_pair's_order": {"agree": 1, "disagree": 0}, "mean_difference": 0.01, "mean_absolute_difference_as_percent_of_the_mean_size": 3.8, "mean_absolute_difference_in_changes_between_members_as_percent_of_their_mean_size": 15.4}, "optB88-vdW against rev-vdW-DF2": {"on_each_member's_sign": {"agree": 2, "disagree": 0}, "on_each_pair's_order": {"agree": 1, "disagree": 0}, "mean_difference": -0.055, "mean_absolute_difference_as_percent_of_the_mean_size": 7.0, "mean_absolute_difference_in_changes_between_members_as_percent_of_their_mean_size": 7.7}, "RPBE against rev-vdW-DF2": {"on_each_member's_sign": {"agree": 2, "disagree": 0}, "on_each_pair's_order": {"agree": 0, "disagree": 1}, "mean_difference": -0.04, "mean_absolute_difference_as_percent_of_the_mean_size": 36.9, "mean_absolute_difference_in_changes_between_members_as_percent_of_their_mean_size": 148.7}}}]}